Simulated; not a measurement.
{"formula": "SrCoGe2O6", "space_group": "C2/c", "property": "surface energy and band edges", "of": {"face": "(1 1 0)", "termination": "O (out of GeO2), with GeO (out of GeO2) at 1.62 Å and O at 1.90 Å beneath it as cut"}, "method": {"name": "r²SCAN+U (U = 2.3 eV on Co) on a slab", "program": "dft"}, "notes": ["The cut isn't flat, but goes round some atoms.", "The cut breaks 16.1 Sr–O (2.55 to 2.73 Å) and 5.4 Co–O (2.11 Å) bonds per nm², for the two new faces together.", "In the slab, the orbitals that have a U started from the crystal's own filling. The free atoms were slightly shaken. The outer ions' other fillings weren't searched, and one may lie lower.", "The slab is bare and stoichiometric. A learned potential (PET-OMat) chose its cut and starting positions, from which r²SCAN+U relaxed it, with its middle held.", "The remaining notes are on the crystal's structure and ground state.", "In our tests on oxides, the gap in r²SCAN with a U missed measured ones by 0.5 eV on average, and was about as often too wide as too narrow.", "r²SCAN+U can choose the wrong magnetic order, or give one to a crystal that really has none."], "caution": "Some of these results are doubtful; see the notes after them.", "values": {"surface_energy_J_per_m2": null, "ionisation_energy_eV": null, "electron_affinity_eV": null}, "structure": {"cell": {"a": 10.264, "b": 9.273, "c": 5.501, "beta": 105.53}, "sites": [["Sr", "4e", 0, 0.1947, 0.25], ["Co", "4e", 0, 0.5917, 0.25], ["Ge", "8f", 0.2188, 0.0961, 0.789], ["O", "8f", 0.1071, 0.4161, 0.1325], ["O", "8f", 0.1452, 0.0201, 0.0206], ["O", "8f", 0.1444, 0.2597, 0.6896]], "relaxed_in": "r²SCAN+U (U = 2.3 eV on Co)", "starting_structure": "a calculated one from the Materials Cloud three-dimensional crystals database, as copied in the data set Massive Atomic Diversity", "slab": {"atoms": 80, "thickness_A": 13.5, "surface_cell": {"a": 5.5, "b": 13.83, "gamma": 101.5}}}, "ground_state": {"method": "r²SCAN+U", "program": "dft", "energy_above_hull_meV_per_atom": 0, "magnetic_order": "antiferromagnetic"}, "notes_on_the_results": {"notes": ["The slab, or the cell that it's set against, may not have kept the crystal's state of spins and orbitals. More than 3.5 Å below the face, neighbouring atoms move 0.5 Å against each other as the slab relaxes, so it may no longer be a piece of this crystal. So its figures are unreliable, and none is given as a value."], "on_the_method": {"known_error": "None applies, since it gives no value."}}, "run_times": {"this_property": ["The learned potential PET-OMat, first guess at the structure, which DFT may not use (40 atoms): 8 s on 4 vCPUs (Intel Xeon).", "The learned potential PET-OMat, screening and relaxations of candidate slabs, 5 runs: from 8 s (at most 96 atoms) to 21 min (at most 200 atoms, 11 faces) on 16 vCPUs, summing to 31 min.", "r²SCAN+U relaxation in a fixed cell, 9 runs (spin-polarised): from 93 s (40 atoms, 24 k-points, 5 steps) to 20 min (120 atoms, 4 k-points, cell with vacuum, 8 steps) on 16 vCPUs (AMD EPYC), summing to 61 min.", "r²SCAN+U relaxation in a fixed cell (200 atoms, 4 k-points, spin-polarised, cell with vacuum, 7 steps): 13 min on 32 vCPUs (AMD EPYC).", "r²SCAN+U single point, 13 runs (spin-polarised): from 27 s (40 atoms, 24 k-points) to 6.2 min (200 atoms, 4 k-points, cell with vacuum) on 16 vCPUs (AMD EPYC), summing to 26 min.", "r²SCAN+U single point with band energies, 4 runs (spin-polarised): from 20 s (40 atoms, 16 k-points, bands at 1 k-point) to 21 min (200 atoms, 4 k-points, bands at 14 k-points, cell with vacuum) on 16 vCPUs (AMD EPYC), summing to 39 min.", "HSE06 single point with band energies (40 atoms, 16 k-points, bands at 1 k-point, spin-polarised): 83 s on 32 vCPUs (AMD EPYC).", "HSE06 single point, 2 runs (80 atoms, spin-polarised, cell with vacuum): 1.9 h (3 k-points) and 2.7 h (6 k-points) on 32 vCPUs (AMD EPYC).", "HSE06 single point, out of memory (120 atoms, 4 k-points, spin-polarised, cell with vacuum): 75 s on 16 vCPUs (AMD EPYC).", "Together these used 199 vCPU-hours.", "These runs were for 4 cuts of its faces together."]}}